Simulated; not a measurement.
{"material": "amorphous SiO₂/largely crystalline HfO₂ with an oxide layer of B, at 10.9×10¹⁴ cations/cm²", "family": "thinner and thicker dipole layers between amorphous silica and largely crystalline hafnia", "design": {"dopant": "B", "codopant": null, "share": 50, "cations": 12}, "added_cations_1e14_per_cm2": {"B": 10.88}, "method": "Learned potentials made this structure. NEP89 quenched the two films, and PET-MAD relaxed them, and then, with every mass set to 25 u, melted the middle of the stack at 5000 K, held it at 3200 K for 4.5 ps, cooled it to 1400 K in 9 ps and then to 100 K, and relaxed it. r²SCAN at 500 eV (PAW, Γ point, dipole correction) then relaxed it for up to 12 steps, towards 0.12 eV/Å. Atoms tagged 0 stayed where the potentials put them, and those tagged 2 moved as one body. The undoped stacks' and crystalline oxides' values were calculated beforehand in the DFT code, with the same PAW files. A threshold shift is the vacuum step of a blank, which is the same stack with a layer of HfO₂, less this stack's. The blank's layer has as many cations as this one. What HSE06 adds to the blank is taken from a blank with eight. No cell was tested for whether bonds still join the silica to the hafnia.", "check_against_measurements": "At this dose the method failed its check. With La, Al and Y, mean shifts from the blank were 0.37 V off, where predicting no shift gives 0.29, though the three came out in the measured order. From the stack with no layer, which wasn't the check's zero, they were 0.20 V off. The measured values were interpolated or scaled from other doses, and the other elements and quantities are unchecked at this one. No measured shift was compared for B.", "limits": "There is no silicon channel, gate metal or fixed charge, and the layer was put at the interface by hand. The potentials have no explicit long-range electrostatics. PET-MAD's energies favour large dipoles more than r²SCAN's do, so it probably exaggerates differences between layers. The slab's free faces can set its gap. The melt's height is fixed by an assumed volume for each oxide, which the added thickness mostly repeats.", "note": "This is one small glass. Its step scatters from glass to glass by 0.6 to 1.2 V, depending on the layer, so only the mean of many is a prediction. A state's shares are as the DFT code divides it among the atoms, and another division would give other shares.", "zero_of_the_shifts": "The blank only adds HfO₂ to HfO₂, which should shift nothing, yet its vacuum step lies 0.41 ± 0.05 V from that of the stack with no layer, for an unknown cause. So the zero of these shifts is unsure by about that much, and those from the blank were mostly more negative than the measured ones. This layer's mean shift is negative from the blank and positive from the stack with no layer, so the calculation doesn't show which way it moves a threshold.", "threshold_shift_of_all_cells_V": {"mean": -0.184, "standard_error": 0.105, "cells": 127, "mean_from_the_stack_with_no_layer": 0.22}, "r2SCAN": {"vacuum_step_hafnia_less_silica_eV": -1.195, "slab_gap_eV": 4.387, "highest_filled_state_shares": {"Si": 0.0, "O": 0.95, "Hf": 0.05, "B": 0.0}, "lowest_empty_state_shares": {"Si": 0.0, "O": 0.39, "Hf": 0.61, "B": 0.0}, "threshold_shift_V": -0.12, "largest_force_left_eV_per_angstrom": 0.158, "dopants": {"B": {"effective_coordination_number": 2.97, "oxygen_bond_angstrom": 1.366, "share_of_its_oxygens_on_Si": 0.29, "share_of_its_oxygens_on_Hf": 0.5}}, "Si_O_Si_bridges": 44, "oxygens_on_one_Si": 8, "O_O_bonds": 0}, "structure_from_the_learned_potentials": {"cell_angstrom": [10.5, 10.5, 29.0], "elements": "Si Si Si Si O Si O O O O O O O O Si O Si O O O O Si Si O Si O Si Si O Si O Si O O Si O O Si Si O Si O O O Si O Si O O O O O O O O Si O O O Si O O O O O O Si O O O Si O O O O Hf Hf Hf O O Hf O Hf O Hf O O Hf O O Hf Hf O O Hf Hf O O Hf Hf O O O O Hf O O Hf O Hf O O Hf O O O O O O O Hf O O O O Hf Hf O O O O O Hf Hf O O O O O O O O Hf Hf O O B O B O O O B O B B O B O B O B O B O O B B O O O B O O", "tags": "101101010100101010011001100100000010100100011100110111110010110101011110122222222111122111122121111111221112212121212212111211212211122212122222111111111111111111111111111111", "positions_angstrom": [[5.35, 9.591, 11.674], [0.029, 0.477, 6.023], [4.052, 2.208, 10.873], [1.51, 1.12, 9.743], [0.359, 4.674, 5.384], [8.384, 2.791, 11.184], [9.82, 3.483, 7.406], [8.691, 1.22, 11.453], [0.684, 6.24, 7.594], [6.915, 9.832, 11.745], [0.181, 1.954, 5.372], [3.672, 9.9, 7.675], [10.156, 7.314, 10.044], [10.15, 7.222, 5.395], [4.764, 3.791, 9.277], [7.643, 7.976, 5.473], [10.343, 6.059, 9.0], [6.54, 6.491, 7.271], [8.519, 3.264, 5.103], [4.886, 10.159, 10.191], [2.555, 8.818, 12.62], [5.299, 6.483, 8.283], [2.772, 0.63, 7.074], [4.746, 2.305, 12.343], [8.342, 10.183, 11.112], [7.267, 3.893, 7.325], [9.726, 9.904, 8.544], [2.666, 5.258, 12.737], [4.418, 3.445, 7.774], [9.18, 8.419, 5.899], [9.658, 9.838, 5.224], [4.358, 3.107, 6.204], [4.987, 6.878, 5.192], [2.139, 1.494, 8.302], [0.57, 3.778, 11.053], [1.559, 10.446, 6.232], [4.838, 8.056, 11.665], [0.732, 6.16, 5.964], [6.57, 6.749, 5.682], [5.217, 7.997, 8.827], [3.713, 6.039, 5.855], [9.44, 8.628, 7.518], [3.912, 6.239, 7.459], [5.349, 2.345, 9.835], [4.14, 9.179, 9.096], [2.815, 6.35, 11.556], [8.556, 4.02, 8.28], [9.779, 0.637, 7.468], [4.684, 10.268, 12.975], [8.928, 6.431, 12.339], [2.232, 6.563, 5.462], [0.639, 2.336, 10.317], [5.448, 5.269, 9.364], [9.31, 9.092, 11.786], [8.314, 3.139, 9.601], [9.844, 7.577, 11.639], [7.074, 5.351, 5.032], [8.817, 5.601, 8.603], [9.61, 3.682, 11.801], [9.993, 3.36, 5.795], [0.567, 4.913, 9.901], [2.823, 1.128, 10.765], [3.708, 4.437, 5.507], [0.567, 10.27, 9.504], [3.584, 1.677, 6.115], [1.707, 4.053, 12.187], [7.146, 3.866, 5.701], [3.492, 3.686, 10.324], [2.912, 8.482, 9.942], [8.436, 9.965, 9.506], [3.229, 7.896, 11.45], [5.812, 2.971, 5.47], [0.334, 0.44, 15.673], [0.644, 6.548, 23.915], [7.647, 6.548, 23.908], [4.147, 10.429, 22.437], [5.896, 2.594, 23.538], [7.646, 10.431, 22.439], [5.896, 4.064, 22.145], [9.399, 6.593, 21.952], [9.396, 2.593, 23.544], [7.692, 0.63, 20.179], [3.938, 1.049, 16.695], [0.837, 2.633, 19.63], [1.035, 9.316, 18.558], [5.898, 6.592, 21.952], [9.397, 4.065, 22.154], [5.187, 6.979, 16.365], [2.617, 0.112, 18.2], [2.129, 5.084, 18.221], [5.842, 1.455, 19.864], [7.647, 5.179, 22.435], [7.642, 3.741, 23.965], [0.547, 5.295, 20.293], [0.647, 5.181, 22.44], [7.474, 4.601, 18.223], [3.882, 5.36, 20.218], [7.732, 5.391, 20.177], [0.216, 3.94, 18.171], [2.524, 1.527, 19.769], [4.124, 2.671, 20.229], [4.496, 8.797, 16.802], [2.393, 1.345, 21.955], [2.395, 9.317, 22.154], [9.545, 1.397, 19.779], [0.737, 0.113, 20.26], [8.912, 3.04, 18.836], [0.644, 10.431, 22.441], [5.898, 1.341, 21.955], [4.494, 9.219, 18.722], [2.393, 6.596, 21.957], [0.195, 2.504, 16.806], [4.146, 5.18, 22.436], [5.577, 5.409, 17.852], [4.148, 6.546, 23.91], [7.775, 5.204, 13.923], [9.396, 9.316, 22.149], [4.147, 3.739, 23.963], [4.199, 0.086, 20.337], [5.897, 9.314, 22.148], [4.301, 4.097, 18.704], [6.174, 3.157, 18.874], [6.129, 8.282, 19.105], [0.646, 1.299, 23.915], [4.99, 2.66, 16.05], [9.331, 6.598, 19.842], [2.396, 2.593, 23.541], [10.157, 0.469, 17.977], [7.645, 8.99, 23.965], [0.643, 8.991, 23.966], [8.465, 8.113, 18.911], [0.524, 7.783, 19.716], [2.195, 6.45, 19.91], [2.395, 7.844, 23.542], [4.147, 8.988, 23.964], [0.647, 3.741, 23.968], [5.786, 5.133, 15.089], [7.647, 1.298, 23.914], [2.838, 8.117, 19.017], [4.146, 1.297, 23.91], [2.396, 4.066, 22.152], [9.396, 1.344, 21.958], [5.897, 7.842, 23.538], [9.395, 7.842, 23.538], [7.057, 7.434, 17.088], [3.331, 6.128, 16.502], [6.017, 2.712, 12.717], [0.649, 7.56, 12.552], [0.803, 5.56, 14.828], [3.267, 0.331, 14.903], [9.416, 5.478, 18.134], [4.838, 7.055, 14.358], [8.961, 5.734, 13.534], [0.855, 8.828, 16.659], [5.656, 2.063, 15.047], [0.71, 9.61, 15.551], [1.044, 5.268, 16.201], [4.94, 5.736, 14.121], [10.034, 5.597, 14.393], [4.43, 0.185, 14.228], [5.536, 0.651, 15.037], [7.163, 4.83, 15.093], [6.965, 3.164, 11.853], [2.227, 5.556, 16.878], [1.908, 5.766, 14.081], [7.707, 4.374, 16.229], [1.36, 8.532, 13.197], [0.039, 1.162, 16.794], [5.344, 0.552, 18.097], [6.351, 2.663, 14.043], [3.137, 2.56, 17.909], [7.233, 7.963, 18.332], [4.187, 4.944, 13.279], [0.864, 9.117, 14.299]]}, "structure_after_r2SCAN": {"cell_angstrom": [10.5, 10.5, 29.0], "elements": "Si Si Si Si O Si O O O O O O O O Si O Si O O O O Si Si O Si O Si Si O Si O Si O O Si O O Si Si O Si O O O Si O Si O O O O O O O O Si O O O Si O O O O O O Si O O O Si O O O O Hf Hf Hf O O Hf O Hf O Hf O O Hf O O Hf Hf O O Hf Hf O O Hf Hf O O O O Hf O O Hf O Hf O O Hf O O O O O O O Hf O O O O Hf Hf O O O O O Hf Hf O O O O O O O O Hf Hf O O B O B O O O B O B B O B O B O B O B O O B B O O O B O O", "tags": "101101010100101010011001100100000010100100011100110111110010110101011110122222222111122111122121111111221112212121212212111211212211122212122222111111111111111111111111111111", "positions_angstrom": [[5.207, 9.515, 11.656], [0.029, 0.477, 6.023], [3.984, 2.22, 10.852], [1.469, 1.1, 9.72], [0.359, 4.674, 5.384], [8.253, 2.756, 11.156], [9.82, 3.483, 7.406], [8.463, 1.176, 11.446], [0.684, 6.24, 7.594], [6.794, 9.654, 11.655], [0.181, 1.954, 5.372], [3.672, 9.9, 7.675], [10.216, 7.32, 10.022], [10.15, 7.222, 5.395], [4.755, 3.791, 9.274], [7.643, 7.976, 5.473], [10.342, 6.052, 8.988], [6.54, 6.491, 7.271], [8.519, 3.264, 5.103], [4.747, 10.127, 10.194], [2.276, 8.892, 12.311], [5.299, 6.483, 8.283], [2.772, 0.63, 7.074], [4.664, 2.288, 12.33], [8.204, 10.132, 11.061], [7.267, 3.893, 7.325], [9.726, 9.904, 8.544], [2.488, 5.202, 12.589], [4.418, 3.445, 7.774], [9.18, 8.419, 5.899], [9.658, 9.838, 5.224], [4.358, 3.107, 6.204], [4.987, 6.878, 5.192], [2.139, 1.494, 8.302], [0.438, 3.691, 10.995], [1.559, 10.446, 6.232], [4.632, 7.998, 11.629], [0.732, 6.16, 5.964], [6.57, 6.749, 5.682], [5.239, 8.0, 8.825], [3.713, 6.039, 5.855], [9.44, 8.628, 7.518], [3.912, 6.239, 7.459], [5.295, 2.323, 9.83], [4.109, 9.136, 9.054], [2.548, 6.344, 11.449], [8.556, 4.02, 8.28], [9.779, 0.637, 7.468], [4.586, 10.214, 12.956], [8.786, 6.391, 12.112], [2.232, 6.563, 5.462], [0.508, 2.267, 10.24], [5.452, 5.263, 9.362], [9.234, 9.085, 11.712], [8.248, 3.125, 9.579], [9.764, 7.566, 11.584], [7.074, 5.351, 5.032], [8.817, 5.601, 8.603], [9.504, 3.601, 11.777], [9.993, 3.36, 5.795], [0.481, 4.85, 9.874], [2.745, 1.16, 10.769], [3.708, 4.437, 5.507], [0.569, 10.226, 9.486], [3.584, 1.677, 6.115], [1.611, 3.934, 12.082], [7.146, 3.866, 5.701], [3.469, 3.712, 10.305], [2.842, 8.382, 9.764], [8.398, 9.985, 9.458], [3.035, 7.866, 11.308], [5.812, 2.971, 5.47], [-0.063, 0.572, 15.437], [0.135, 6.707, 23.649], [7.139, 6.707, 23.642], [3.638, 10.588, 22.171], [5.388, 2.752, 23.272], [7.138, 10.59, 22.173], [5.388, 4.223, 21.879], [8.89, 6.752, 21.686], [8.887, 2.752, 23.278], [7.171, 0.769, 19.913], [3.437, 1.321, 16.452], [0.321, 2.759, 19.389], [0.552, 9.461, 18.292], [5.389, 6.751, 21.686], [8.888, 4.223, 21.888], [4.782, 7.075, 16.189], [2.124, 0.299, 17.91], [1.54, 5.222, 18.082], [5.322, 1.614, 19.597], [7.138, 5.338, 22.169], [7.134, 3.9, 23.699], [0.033, 5.47, 20.08], [0.138, 5.34, 22.174], [7.063, 4.682, 18.025], [3.414, 5.553, 19.916], [7.277, 5.514, 19.941], [-0.279, 4.043, 17.924], [2.033, 1.708, 19.504], [3.618, 2.859, 19.905], [3.899, 8.806, 16.559], [1.884, 1.503, 21.689], [1.887, 9.476, 21.888], [9.038, 1.492, 19.522], [0.239, 0.245, 19.994], [8.429, 3.135, 18.594], [0.136, 10.59, 22.174], [5.39, 1.5, 21.689], [3.984, 9.377, 18.429], [1.884, 6.754, 21.691], [-0.323, 2.618, 16.554], [3.638, 5.339, 22.17], [5.298, 5.639, 17.701], [3.64, 6.705, 23.644], [7.527, 5.273, 13.706], [8.887, 9.474, 21.883], [3.639, 3.898, 23.697], [3.685, 0.255, 20.063], [5.389, 9.472, 21.882], [3.863, 4.344, 18.373], [5.68, 3.295, 18.598], [5.644, 8.467, 18.748], [0.137, 1.458, 23.649], [4.62, 2.898, 15.901], [8.841, 6.763, 19.585], [1.888, 2.752, 23.274], [9.647, 0.578, 17.708], [7.136, 9.149, 23.699], [0.135, 9.15, 23.7], [7.98, 8.265, 18.613], [0.024, 7.936, 19.44], [1.685, 6.614, 19.672], [1.886, 8.002, 23.276], [3.638, 9.147, 23.698], [0.138, 3.9, 23.702], [5.569, 5.374, 14.893], [7.138, 1.457, 23.648], [2.339, 8.299, 18.812], [3.637, 1.456, 23.643], [1.888, 4.225, 21.885], [8.887, 1.503, 21.692], [5.388, 8.001, 23.272], [8.887, 8.001, 23.272], [6.607, 7.758, 16.695], [3.115, 5.728, 16.501], [5.903, 2.787, 12.698], [0.432, 7.551, 12.677], [0.56, 5.466, 14.599], [2.989, 0.606, 14.599], [8.968, 5.616, 17.908], [4.245, 7.069, 14.221], [8.746, 5.689, 13.303], [0.418, 8.936, 16.395], [5.37, 2.271, 14.979], [0.366, 9.76, 15.312], [0.701, 5.273, 15.99], [4.62, 5.809, 13.957], [9.816, 5.453, 14.122], [4.212, 0.351, 14.083], [5.244, 0.87, 14.938], [6.91, 4.94, 14.889], [6.858, 3.197, 11.828], [1.838, 5.477, 16.741], [1.721, 5.638, 13.947], [7.408, 4.469, 16.033], [1.173, 8.634, 13.063], [-0.446, 1.275, 16.544], [4.806, 0.716, 17.816], [6.167, 2.864, 14.035], [2.598, 2.798, 17.607], [6.771, 8.183, 17.983], [4.024, 4.932, 13.084], [0.79, 9.399, 14.085]]}, "run_times": ["melt and quench of 2 cells with the learned potential PET-MAD, 64 runs (174 atoms): 2,327 to 4,877 s each on 4 vCPUs (AMD EPYC, Intel Xeon).", "r²SCAN relaxation, 128 runs (174 atoms): 106 to 581 s each on 16 vCPUs (AMD EPYC, Intel Xeon).", "HSE06 single point, 4 runs (174 atoms): 406 to 969 s each on 16 vCPUs (AMD EPYC, Intel Xeon)."]}